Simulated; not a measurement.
{"formula": "CaRh2GaGe", "space_group": "I4mm", "property": "electric field gradients and quadrupole couplings", "method": {"name": "r²SCAN", "program": "dft", "known_error": "In our tests on 74 crystals, 83 quadrupole couplings of various elements lay typically 10% from the measured ones, and within 25% four times in five, though small ones can be far off."}, "notes": ["The gradients are for atoms at rest. Vzz is the tensor's principal value of largest size. A coupling is the size of eQVzz/h, for the isotope's tabulated quadrupole moment Q (Stone, IAEA, INDC(NDS)-0833, 2021)."], "caution": "Some of these results are doubtful; see the notes after them.", "structure": {"cell": {"a": 4.192, "c": 10.239}, "sites": [["Ca", "2a", 0, 0, 0], ["Rh", "4b", 0, 0.5, 0.2467], ["Ga", "2a", 0, 0, 0.3718], ["Ge", "2a", 0, 0, 0.6286]], "relaxed_in": "r²SCAN", "starting_structure": "a calculated one from the Open Quantum Materials Database"}, "values": {"sites": {"Ca": {"Vzz_1e21_V_per_m2": -2.79, "asymmetry": 0.0, "isotope": "43Ca", "quadrupole_coupling_size_MHz": 2.75, "highest_NQR_line_MHz": 0.589}, "Rh": {"Vzz_1e21_V_per_m2": 2.62, "asymmetry": 0.45}, "Ga": {"Vzz_1e21_V_per_m2": 2.4, "asymmetry": 0.0, "Vzz_axis": "along c (towards a neighbouring Ge)", "isotope": "69Ga", "quadrupole_coupling_size_MHz": 9.94, "highest_NQR_line_MHz": 4.97}, "Ge": {"Vzz_1e21_V_per_m2": 3.66, "asymmetry": 0.0, "isotope": "73Ge", "quadrupole_coupling_size_MHz": 17.3, "highest_NQR_line_MHz": 2.89}}}, "ground_state": {"method": "r²SCAN", "program": "dft", "energy_above_hull_meV_per_atom": 0, "magnetic_order": "none"}, "notes_on_the_results": {"notes": ["By Löwdin's projections, Ga's p orbital along the axis of Vzz holds 0.76 electrons, and the two across it 0.80 each on average. These counts move charge from anions to cations, so they compare only between sites with like neighbours, and to about 0.03 electron. In our tests an imbalance of under 0.2 electron followed the gradient poorly.", "At Ca, Rh and Ge, a coarser mesh of k-points may change the gradient by up to a quarter, or by 0.04 × 10²¹ V/m² where it is small."]}, "run_times": {"this_property": ["r²SCAN single point with electric field gradients, 2 runs (5 atoms): 21 s (2,025 k-points) and 43 s (4,608 k-points) on 4 vCPUs (AMD EPYC).", "r²SCAN single point (5 atoms, 972 k-points): 17 s on 4 vCPUs (AMD EPYC).", "Together these used 5.4 vCPU-minutes."]}}